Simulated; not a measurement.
{"formula": "Sr6NiIn2", "space_group": "P2_1/c", "property": "relaxed structure and formation energy", "method": {"name": "r²SCAN", "program": "dft", "known_error": "On alloys and other crystals with few anions or none in our tests, it missed measured formation enthalpies by 0.05 eV per atom and volumes by 1.5% on average. Its competing phases and elements may have used any of our builds. Put on one zero, their energies agreed within 0.13 meV per atom in nine of ten, but about one magnetic run in fifty ended in another state."}, "notes": ["A learned potential took the relaxation's first steps, and DFT finished it. No distortion of lower symmetry was looked for, except any that an order of spins or orbitals brings, so the crystal may be unstable against one.", "The hull is built from a list of measured and predicted phases of these elements, in the same method. Most of those were relaxed by a learned potential and then loosely by DFT, which in a few left the potential's cell as it was.", "In our tests the cohesive energies of 22 transition metals missed by 0.4 eV per atom on average, and a compound carries its elements' errors in proportion.", "The states at the Fermi level are averaged over about 0.1 eV.", "A label such as Sr1 counts that element's sites, in the structure's order.", "The formation energy is relative to fcc Sr (ferromagnetic in r²SCAN, unlike the real metal; the moments lower that metal by about 8 meV per Sr atom), ferromagnetic fcc Ni and tetragonal In.", "Our list of phases has no other structure of this formula, so none was compared."], "caution": "Some of these results are doubtful; see the notes after them.", "structure": {"cell": {"a": 7.334, "b": 10.444, "c": 10.788, "beta": 121.72}, "sites": [["Sr", "4e", 0.1747, 0.0424, 0.3102], ["Sr", "4e", 0.2024, 0.7405, 0.0685], ["Sr", "4e", 0.3644, 0.1301, 0.036], ["Ni", "2a", 0, 0, 0], ["In", "4e", 0.2992, 0.0906, 0.6874]], "relaxed_in": "r²SCAN", "before_relaxation": {"source": "a calculated one from the Alexandria database", "space_group": "P2_1/c", "cell": {"a": 7.296, "b": 10.569, "c": 10.876, "beta": 122.06}, "sites": [["Sr", "4e", 0.1736, 0.0406, 0.3097], ["Sr", "4e", 0.2045, 0.7433, 0.0671], ["Sr", "4e", 0.3657, 0.1324, 0.0354], ["Ni", "2a", 0, 0, 0], ["In", "4e", 0.2973, 0.0853, 0.6834]]}}, "values": {"formation_energy_eV_per_atom": -0.2, "energy_above_hull_meV_per_atom": 115, "cohesive_energy_eV_per_atom": 2.45, "band_gap_eV": 0.0, "states_at_fermi_level_per_eV_per_atom": 0.61, "unenhanced_sommerfeld_coefficient_mJ_per_K2_per_mol_of_atoms": 1.43, "density_g_per_cm3": 3.85, "volume_Å3_per_atom": 39.05, "magnetic_order": "ferromagnetic", "kind_of_order_is_decided_in_this_method": false, "net_moment_μB_per_formula_unit": 0.26, "dimensions_of_bonding": 3, "is_polar": false, "nearest_neighbours_Å": {"Sr–Ni": 2.84, "Sr–In": 3.5}, "neighbours": {"Sr1": "1 Ni at 2.92 Å, 3 In (1 at 3.71, 1 at 3.76 and 1 at 4.09 Å) and 3 Sr (1 at 3.98, 1 at 3.99 and 1 at 4.00 Å)", "Sr2": "1 Ni at 2.99 Å and 3 In (1 at 3.60, 1 at 3.63 and 1 at 3.65 Å)", "Sr3": "1 Ni at 2.84 Å, 3 In (1 at 3.50, 1 at 3.54 and 1 at 3.56 Å) and 1 Sr at 3.68 Å", "Ni": "6 Sr (2 at 2.84, 2 at 2.92 and 2 at 2.99 Å) [octahedron, angles 85 to 95°]", "In": "9 Sr at 3.50 to 4.09 Å"}, "lowest_mixture_of_other_formulas": [{"formula": "Sr28In11", "space_group": "Imm2", "share_of_atoms": 0.788, "formation_energy_eV_per_atom": -0.388, "structure_is_from": "the Materials Project"}, {"formula": "Sr2Ni3", "space_group": "P-3m1", "share_of_atoms": 0.185, "formation_energy_eV_per_atom": -0.048, "structure_is_from": "OQMD"}, {"formula": "Sr", "share_of_atoms": 0.027}], "energy_above_that_mixture_meV_per_atom": 115}, "notes_on_the_results": {"notes": ["The magnetic order is undecided, since no order with opposed spins was tried. DFT often gives a metal weak moments that the real one lacks, so this one's may not be real."]}, "run_times": {"relaxation_and_ground_state": ["The learned potential PET-OMat, first guess at the structure, which DFT may not use (18 atoms): 10 s on 4 vCPUs (AMD EPYC).", "r²SCAN single point (18 atoms, 16 k-points, spin-polarised): 63 s on 4 vCPUs (Intel Xeon).", "r²SCAN single point, 3 runs (18 atoms, 48 k-points, light settings): from 16 s to 37 s (spin-polarised) on 16 vCPUs (Intel Xeon), summing to 82 s.", "r²SCAN relaxation, 4 runs (18 atoms): from 36 s (60 k-points, 5 steps) to 3.9 min (126 k-points, spin-polarised, 4 steps) on 16 vCPUs (Intel Xeon), summing to 9.0 min.", "r²SCAN single point with band energies (18 atoms, 126 k-points, bands at 106 k-points, spin-polarised): 3.0 min on 16 vCPUs (Intel Xeon).", "Together these used 3.6 vCPU-hours."]}}